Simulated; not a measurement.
{"formula": "LaGaF6", "space_group": "Fm-3m", "property": "orbital make-up of the electronic states", "method": {"name": "r²SCAN, with Löwdin's projections of the states", "program": "our DFT code", "known_error": "In our tests on 61 crystals, our DFT code and VASP agreed within 0.05 eV on a centre and 1 point on a share nine times in ten, but another choice of orbitals often changes a share by 10 to 60% of itself, and typically moves a centre by 0.1 eV, or by 0.3 for an early metal's d and 0.7 for a metal's p."}, "notes": ["Our DFT code projects the states on free atoms' orbitals, made orthogonal by Löwdin's method, and our own script averages over energy, so counts and shares are approximate.", "A shell's centre is the mean energy of the middle 80% of its filled states, over all its element's atoms, and its marks are the means around their 10% and 90% points. Its count includes its share of the bonds, so a formally empty shell has one too.", "What a shell has below the lowest energy that is counted, as in the 2s bands of N, O and F, is left out, so its count can be short.", "Energies are from the valence-band top, and states are counted down to −12 eV, or −17 for Ga 4s. A shell may have gaps between its marks, so its centre is a mean and needn't be a level. Weight in a distant band can pull a mark far out, and the centre too.", "The shares of the highest filled and the lowest empty state are means over any states that are degenerate with them. Those within 0.3 eV can differ, since a flatter band nearby can outweigh that state.", "The rest of the states lies in shells that aren't named, such as most elements' outer s, or in no orbital, as between the atoms. Most metals' empty p shells aren't projected on, so their neighbours' counts and shares take in part of that weight.", "The d shell of La is wide enough to take in part of the neighbours' states, so its weight in the filled states can be too high.", "The f shell of La is empty in the free atom, so its count is mixed in from other states, and its weight in the filled states depends much on the projection.", "r²SCAN puts the empty f levels of La too low, so their share of the lowest empty states can be too high.", "The remaining notes are on the crystal's structure and ground state.", "The gap of a halide in r²SCAN is typically 25 to 35% too narrow, by our tests."], "structure": {"cell": {"a": 8.439}, "sites": [["La", "4a", 0, 0, 0], ["Ga", "4b", 0.5, 0.5, 0.5], ["F", "24e", 0.2761, 0, 0]], "relaxed_in": "r²SCAN", "starting_structure": "a calculated one from the Alexandria database"}, "values": {"filled_shells": {"La 5d": {"electrons_per_atom": 0.8, "centre_eV": -1.58, "lower_mark_eV": -3.5, "upper_mark_eV": -0.6}, "La 4f": {"electrons_per_atom": 0.2, "centre_eV": -0.97, "lower_mark_eV": -2.7, "upper_mark_eV": -0.3}, "Ga 4s": {"electrons_per_atom": 0.4, "centre_eV": -4.48, "lower_mark_eV": -4.8, "upper_mark_eV": -4.2}, "Ga 4p": {"electrons_per_atom": 0.5, "centre_eV": -2.6, "lower_mark_eV": -3.0, "upper_mark_eV": -1.6}, "F 2p": {"electrons_per_atom": 5.5, "centre_eV": -1.04, "lower_mark_eV": -3.0, "upper_mark_eV": -0.2}}, "shares_within_0.3_eV_of_the_valence_band_top_percent": {"F 2p": 98, "the rest": 1}, "shares_within_0.3_eV_of_the_conduction_band_bottom_percent": {"La 4f": 98, "F 2p": 1, "Ga 4s": 1, "the rest": 1}, "shares_of_the_highest_filled_state_percent": {"F 2p": 100}, "shares_of_the_lowest_empty_state_percent": {"La 4f": 100}}, "ground_state": {"method": "r²SCAN", "program": "our DFT code", "energy_above_hull_meV_per_atom": 82, "magnetic_order": "none"}, "run_times": {"this_property": ["Our DFT code, r²SCAN single point with density of states (8 atoms, 5×5×5 k-mesh, 12×12×12 k-mesh for the density of states): 9 s on 4 vCPUs (AMD EPYC)."]}}